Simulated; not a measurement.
{"formula": "VFeRuIr", "space_group": "Pmmm", "property": "Mössbauer parameters", "of": {"nucleus": "193Ir"}, "method": {"name": "r²SCAN", "program": "dft", "known_error": "These runs use the DFT code's usual PAW data, as the ground state did."}, "notes": ["The hyperfine field rests on the calculated magnetic order, leaves out its orbital and dipolar parts, which can be as large, and isn't given as a value. It has hardly been tested at this nucleus, and may be several times off.", "Spin–orbit coupling is left out, which can move the gradients at and beside Ir. In our tests it moved some heavy elements' by next to nothing, and Bi's in Bi₂Se₃ by over half.", "The gradients are those of the magnetic state, whose order, uneven filling of the orbitals or slight distortion can give a site a gradient or an asymmetry that the structure's symmetry forbids.", "The remaining notes are on the crystal's structure and ground state.", "r²SCAN puts the magnetic metals Cr, Fe and Co too low in energy beside many of their compounds, so one that has been made can seem unstable, most of all where that element is among its competing phases.", "r²SCAN can give a metal moments that are too large, or that the real one lacks, and can choose the wrong order."], "values": {"sites": {"Ir": {"isomer_shift_mm_per_s": 1.3, "quadrupole_splitting_mm_per_s": 2.5, "Vzz_1e21_V_per_m2": 16.0, "asymmetry": 0.31, "Vzz_axis": "along a", "contact_hyperfine_field_T": null}}}, "structure": {"cell": {"a": 3.422, "b": 3.894, "c": 3.962}, "sites": [["V", "1a", 0, 0, 0], ["Fe", "1g", 0, 0.5, 0.5], ["Ru", "1f", 0.5, 0.5, 0], ["Ir", "1d", 0.5, 0, 0.5]], "relaxed_in": "r²SCAN", "starting_structure": "a calculated one from the Alexandria database"}, "ground_state": {"method": "r²SCAN", "program": "dft", "energy_above_hull_meV_per_atom": 67, "magnetic_order": "antiferromagnetic"}, "notes_on_the_results": {"notes": ["The parameters are for atoms at rest. Velocities are for the γ ray of 73 keV. The splitting has the sign of eQVzz, for the ground level's tabulated quadrupole moment Q of +751 mb (Stone, IAEA, INDC(NDS)-0833, 2021).", "At Ir the calculation gives a contact hyperfine field of zero.", "By Löwdin's projections in the DFT code, Ir's d orbitals hold 7.99 electrons, and dxy + dx²−y² − (dxz + dyz)/2 − dz² is −0.04, with z along the axis of Vzz. These counts move charge from anions to cations, so they compare only between sites with like neighbours, and to about 0.03 electron. A positive imbalance makes Vzz more positive, but uneven p orbitals, which aren't counted, often outweigh it.", "The isomer shift is against Ir metal, from the density at the nucleus by a straight line that is fitted to the measured shifts of 7 sites. So few sites make the known error itself unsure, and five of them are complex ions, which we calculated in salts of our own choice."]}, "run_times": {"this_property": ["r²SCAN single point with electric field gradients (8 atoms, 3,840 k-points, spin-polarised): 2.1 min on 16 vCPUs (Intel Xeon).", "r²SCAN single point with electric field gradients on a coarser k-mesh as a check (8 atoms, 1,728 k-points, spin-polarised): 2.0 min on 16 vCPUs (Intel Xeon).", "r²SCAN single point (8 atoms, 900 k-points, spin-polarised): 35 s on 16 vCPUs (AMD EPYC).", "Together these used 75 vCPU-minutes."]}}